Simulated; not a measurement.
{"formula": "LiTaRuSi", "space_group": "F-43m", "property": "refractive index and optical absorption", "method": {"name": "r²SCAN by independent particles, moved to HSE06's gap, without excitons, local fields, phonons or spin–orbit coupling", "program": "dft", "known_error": "In our tests on 54 crystals with direct gaps over 1.2 eV, it missed the refractive index measured below the gap by 3% on average, while Abbe numbers were about a quarter too high, and absorption near the edge was often only half the measured."}, "notes": ["The onsets share the error of HSE06's gap. In our tests on 13 compounds of Ru, Rh or Os without moments, to which it gave under 2.3 eV, HSE06's gap was always wider than the measured one, by 0.35 eV on average.", "Coordinates of k are in the reciprocal axes of the conventional cell.", "The remaining notes are on the crystal's structure and ground state.", "In an intermetallic compound, boride, carbide or silicide of a transition metal, the gap in r²SCAN can be too wide as well as too narrow."], "caution": "Some of these results are doubtful; see the notes after them.", "structure": {"cell": {"a": 6.008}, "sites": [["Li", "4a", 0, 0, 0], ["Ta", "4c", 0.25, 0.25, 0.25], ["Ru", "4b", 0.5, 0.5, 0.5], ["Si", "4d", 0.75, 0.75, 0.75]], "relaxed_in": "r²SCAN", "starting_structure": "a calculated one from the Open Quantum Materials Database"}, "values": {"refractive_index_at_long_wavelengths": 4.2, "electronic_permittivity": 17.7, "refractive_index_at_589_nm": 5.43, "abbe_number": null, "onset_of_direct_absorption_at_1_per_μm_eV": 2.25, "onset_above_band_gap_eV": 1.12, "onset_of_direct_absorption_at_10_per_μm_eV": 2.27, "direct_absorption_at_589_nm_per_μm": 0, "efficiency_of_an_ideal_solar_cell_0.5_μm_thick_by_direct_absorption_percent": 7.1}, "ground_state": {"method": "r²SCAN", "program": "dft", "energy_above_hull_meV_per_atom": 0, "magnetic_order": "none"}, "notes_on_the_results": {"notes": ["Every transition is moved up by 0.40 eV, which makes the least direct gap 2.25 eV, as in HSE06. The band gap in HSE06 is 1.13 eV, and without phonons nothing is absorbed between the two.", "The transition across r²SCAN's least direct gap, at a point near k = (0.87, 0.47, 0), is allowed: its Kane energy 2|p|²/m is 1.55 eV, as a mean over polarisations.", "Up to 9 eV, the mean ε₂, smoothed by 0.1 eV, has peaks of 30 at 3.1 eV and 21 at 5.2 eV.", "The index rises by 0.8846 from 656 to 486 nm, for an Abbe number of 5.0, which doesn't count, since the crystal absorbs at or near those wavelengths.", "Sunlight (AM1.5G) offers 43.5 mA/cm² above the band gap of 1.13 eV, of which a film 500 nm thick on a mirror, with no reflection at its front, absorbs 9.7 by direct transitions. With only the radiative loss of a perfect absorber with that gap, a film's efficiency would be 7.1%. With so indirect a gap a real film also absorbs with a phonon's help, as silicon does, and could be far more efficient.", "Spin–orbit coupling, which is left out, narrows the least direct gap by 0.20 eV, and may move the onsets by as much. The absorption at 589 nm could then be much stronger."]}, "run_times": {"this_property": ["HSE06 single point with band energies (4 atoms, 7×7×7 k-mesh, bands at 6 k-points): 12 s on 16 vCPUs (Intel Xeon).", "r²SCAN single point with independent-particle optics (4 atoms, 9×9×9 k-mesh, 41 bands, k·p interpolation between the k-points): 23 s on 4 vCPUs (Intel Xeon).", "r²SCAN single point with independent-particle optics (4 atoms, 9×9×9 k-mesh, 1 k-point for the optics, 17 empty bands): 8 s on 4 vCPUs (Intel Xeon).", "Together these used 5.3 vCPU-minutes."]}}